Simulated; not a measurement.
{"formula": "Fe3O2F4", "space_group": "Pm", "property": "effective masses", "method": {"name": "r²SCAN+U without spin–orbit coupling or phonons, as the bare bands' conductivity masses, averaged over each edge's carriers at 300 K", "program": "The DFT code and BoltzTraP2 26.3.1"}, "notes": ["A carrier's mass is the harmonic mean over directions.", "The distance to the next band is the least at one k-point, among the states within 0.1 eV of the edge.", "A density-of-states mass is that of one band with both spins which would hold as many carriers.", "The moments are held in their order, which a real crystal may have lost at 300 K. Another order, even of nearly the same energy, can halve or double a heavy mass.", "Values are capped at 50 mₑ. A heavier mass is only rough, and the interpolation's noise can make it far too light.", "These masses can depend strongly on the U, and with the same U two codes differed by a quarter in one of our tests. Real carriers in such a crystal may hop as small polarons, which are left out.", "Coordinates of k are in the reciprocal axes of the conventional cell.", "The remaining notes are on the crystal's structure and ground state.", "In our tests on five chlorides and bromides, the gap in r²SCAN with a U was up to 1.5 eV too narrow. We have tested no fluoride, whose gap may be several eV too narrow.", "r²SCAN+U can choose the wrong magnetic order, or give one to a crystal that really has none."], "caution": "Some of these results are doubtful; see the notes after them.", "structure": {"cell": {"a": 4.668, "b": 9.373, "c": 4.689, "beta": 90.69}, "sites": [["Fe", "1a", 0, 0, 0], ["Fe", "1b", 0.4565, 0.5, 0.5021], ["Fe", "2c", 0.0063, 0.3244, 0.9533], ["Fe", "2c", 0.4479, 0.1772, 0.456], ["O", "2c", 0.1779, 0.1562, 0.1704], ["O", "2c", 0.2944, 0.3332, 0.6604], ["F", "1a", 0.2802, 0, 0.6658], ["F", "1a", 0.6695, 0, 0.2729], ["F", "1b", 0.1968, 0.5, 0.1698], ["F", "1b", 0.7897, 0.5, 0.762], ["F", "2c", 0.6832, 0.3344, 0.2668], ["F", "2c", 0.7708, 0.1493, 0.7549]], "relaxed_in": "r²SCAN+U (U = 2.5 eV on Fe)", "starting_structure": "a calculated one from the Materials Project"}, "values": {"electron_mass_mₑ": 31, "electron_masses_by_direction_mₑ": {"along b": 21, "at 8° from the normal to the ab plane": 36, "at 8° from a": 48}, "electron_density_of_states_mass_mₑ": 10, "effective_density_of_conduction_states_at_300_K_per_cm3": 8.3e+20, "conduction_bottom_at": "Γ", "distance_to_the_next_conduction_band_of_its_spin_eV": 0.0, "distance_to_the_conduction_bottom_of_the_other_spin_eV": 0.31, "hole_mass_mₑ": "over 50", "hole_masses_by_direction_mₑ": {"along [101]": "over 50", "along b": "over 50", "along [10−1]": "over 50"}, "hole_density_of_states_mass_mₑ": 15, "effective_density_of_valence_states_at_300_K_per_cm3": 1.4e+21, "valence_top_at": "zone-boundary point k = (0.5, 0, −0.5)", "distance_to_the_next_valence_band_of_its_spin_eV": 0.06, "distance_to_the_valence_top_of_the_other_spin_eV": 0.98}, "ground_state": {"method": "r²SCAN+U", "program": "dft", "energy_above_hull_meV_per_atom": 40, "magnetic_order": "ferrimagnetic"}, "notes_on_the_results": {"notes": ["Holes, whose edge lies at the zone-boundary point k = (0.5, 0, −0.5): 58 mₑ along [101], 58 along b and 220 along [10−1], with a harmonic mean of 77. Their density-of-states mass, that of one band with both spins which would hold as many carriers as all their valleys do, is 14.9 mₑ. At the edge's own wavevector, the next band of its spin lies 0.11 eV lower. Among the states within 0.1 eV of the edge, that vertical distance falls to about 0.06 eV. The other spin's edge lies about 0.98 eV lower."], "on_the_method": {"known_error": "We have no test on magnets or on bands as narrow as its electrons' and holes', whose masses depend strongly on the functional and the U, and whose real carriers often hop as small polarons."}}, "run_times": {"this_property": ["r²SCAN+U single point with band energies, 4 runs (18 atoms, 224 k-points, spin-polarised): from 55 s (bands at 90 k-points) to 3.4 min (bands at 320 k-points) on 16 vCPUs (Intel Xeon), summing to 8.1 min.", "BoltzTraP2, band interpolation and Boltzmann transport (18 atoms, 11 bands, 175 irreducible k-points): 8 s on 4 vCPUs (Intel Xeon).", "Together these used 2.2 vCPU-hours."]}}